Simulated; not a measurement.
{"formula": "LaBr3", "space_group": "P6_3/m", "property": "lattice thermal conductivity", "of": {"temperature_K": 600}, "method": {"name": "the phonons' Boltzmann equation with three-phonon, four-phonon and isotope scattering, and wave-like tunnelling between branches, on forces from r²SCAN+rVV10", "program": "Our DFT code, phono3py 4.13 and FourPhonon 1.3, with our own scripts for the force constants", "known_error": "In our test of r²SCAN near 300 K on 7 crystals with such strongly damped phonons, it was typically a factor of 1.4 from the measured value, and mostly too low."}, "notes": ["The conductivity is a mean over directions, for the perfect lattice as it is at 0 K, whether or not that survives to this temperature.", "The force constants were fitted to the forces in 108 randomly displaced supercells, with Born charges found by perturbation theory in our DFT code with r²SCAN.", "The strongest bonds set the cubic forces' share, which says little of a loosely held atom.", "The carriers' medians are weighted by the heat that each mode carries, and that of the free path needn't be the product of the other two. These medians follow whichever modes still carry the heat, so more scattering can raise them.", "Branches are counted from the lowest at each wavevector.", "The phonons' mesh has 1,377 wavevectors, and a listed mode's share of the heat is that of all its equivalent wavevectors together. The modes nearest Γ also stand for the longer waves that the mesh misses, so their shares, and those of the lowest frequencies, depend on the mesh.", "Tunnelling between branches is in the conductivity, and is left out of the shares of the heat and of the medians.", "Wavevectors q are in the reciprocal axes of the conventional cell.", "The remaining notes are on the crystal's structure and ground state.", "Only estimates put some other structures of this formula higher, so one may still be lower. They rest partly on a stored DFT result in VASP's r²SCAN+rVV10, shifted by a fit to the scale of our DFT code's r²SCAN+rVV10, and partly on a structure that a learned potential relaxed, and DFT didn't.", "The gap of a halide in r²SCAN+rVV10 is typically 25 to 35% too narrow, by our tests."], "caution": "Some of these results are doubtful; see the notes after them.", "structure": {"cell": {"a": 7.964, "c": 4.509}, "sites": [["La", "2c", "1/3", "2/3", 0.25], ["Br", "6h", 0.3841, 0.086, 0.25]], "relaxed_in": "r²SCAN+rVV10", "starting_structure": "a measured one from the Crystallography Open Database"}, "values": {"conductivity_W_per_m_K": 0.96, "conductivity_by_axis_W_per_m_K": {"a": 0.74, "b": 0.74, "c": 1.4}, "isotopically_pure_conductivity_W_per_m_K": 0.96, "conductivity_in_100_nm_grains_W_per_m_K": 0.87, "conductivity_by_axis_within_one_100_nm_grain_W_per_m_K": {"a": 0.66, "b": 0.66, "c": 1.3}, "frequency_below_which_heat_is_carried_in_100_nm_grains_cm-1": {"50%": 46, "90%": 119}, "percent_of_heat_by_the_lowest_three_branches_in_100_nm_grains": 66, "lattice_thermal_diffusivity_mm2_per_s": 0.72, "isochoric_heat_capacity_MJ_per_m3_K": 1.33, "heat_carriers": {"median_free_path_nm": 5.3, "median_speed_km_per_s": 1.7, "median_lifetime_ps": 2.7, "percent_of_heat_capacity_that_carries_half_the_heat": 2.6}, "frequency_below_which_heat_is_carried_cm-1": {"50%": 41, "90%": 117}, "percent_of_heat_by_frequency_cm-1": {"0 to 20": 20, "20 to 40": 28, "40 to 60": 18, "60 to 80": 10, "80 to 100": 6, "100 to 120": 9, "120 to 140": 5, "over 140": 3}, "percent_of_heat_by_branch": {"1": 22, "2": 22, "3": 25, "4": 2, "5": 3, "6": 2, "7 to 24": 22}, "modes_that_carry_the_most_heat": [{"branch": 3, "at": "q = (1/9, 0, 0)", "equivalent_wavevectors": 6, "frequency_cm-1": 16, "speed_km_per_s": 3.0, "lifetime_ps": 21, "percent_of_heat": 3.6}, {"branch": 3, "at": "q = (1/9, 0, 1/17)", "equivalent_wavevectors": 12, "frequency_cm-1": 25, "speed_km_per_s": 3.6, "lifetime_ps": 8.5, "percent_of_heat": 3.3}, {"branch": 2, "at": "q = (1/9, 0, 1/17)", "equivalent_wavevectors": 12, "frequency_cm-1": 13, "speed_km_per_s": 2.0, "lifetime_ps": 19, "percent_of_heat": 2.2}, {"branch": 2, "at": "q = (1/9, 0, 0)", "equivalent_wavevectors": 6, "frequency_cm-1": 12, "speed_km_per_s": 2.2, "lifetime_ps": 22, "percent_of_heat": 2.2}, {"branch": 3, "at": "q = (0, 0, 1/17)", "equivalent_wavevectors": 2, "frequency_cm-1": 15, "speed_km_per_s": 3.5, "lifetime_ps": 34, "percent_of_heat": 2.2}, {"branch": 1, "at": "q = (1/9, 0, 0)", "equivalent_wavevectors": 6, "frequency_cm-1": 9, "speed_km_per_s": 1.6, "lifetime_ps": 43, "percent_of_heat": 2.0}, {"branch": 1, "at": "q = (1/9, 0, 1/17)", "equivalent_wavevectors": 12, "frequency_cm-1": 10, "speed_km_per_s": 1.5, "lifetime_ps": 23, "percent_of_heat": 1.7}, {"branch": 3, "at": "q = (1/9, 0, 2/17)", "equivalent_wavevectors": 12, "frequency_cm-1": 37, "speed_km_per_s": 3.4, "lifetime_ps": 4.9, "percent_of_heat": 1.4}], "heat_capacity_weighted_anharmonic_linewidth_percent_of_frequency": 5.0, "cubic_forces_at_classical_thermal_displacements_percent_of_harmonic": 25, "four_phonon_percent_of_heat_carrying_phonons_scattering": 11, "tunnelling_percent_of_conductivity": 24}, "ground_state": {"method": "r²SCAN+rVV10", "program": "our DFT code", "energy_above_hull_meV_per_atom": 0, "magnetic_order": "none"}, "notes_on_the_results": {"notes": ["The conductivity would be 10% higher without four-phonon scattering, and unchanged in the relaxation-time approximation.", "Our own correction for the longest sound waves, which phono3py's mesh samples poorly, gives 6% of the conductivity.", "The grains' walls are taken to scatter every phonon. The conductivity in grains includes 0.23 W/(m K) of tunnelling, which was calculated again with the walls' scattering added to the modes' widths. The values by axis within one grain include tunnelling.", "Tunnelling isn't calculated again for the mean values without four-phonon scattering and with one isotope of each element, but is held at 0.23 W/(m K).", "By the fitted force constants, the lowest optical mode at Γ is 74 cm⁻¹, moving the atoms mostly along c, with 80% of its kinetic energy on La and 20% on Br; and the lowest mode of the waves that double the cell, at M, is 26 cm⁻¹, moving the atoms mostly perpendicular to c, with 61% of its kinetic energy on Br and 39% on La. Under 40 cm⁻¹ the fit can be off by tens of cm⁻¹, and can hide a weak instability. A mode can be low because its atoms are heavy, so these shares needn't show which atom is held most loosely.", "At 600 K its phonons are strongly damped. Heat then also shifts their frequencies, which is left out, and can change the value by a third or more.", "A separate calculation of its harmonic spectrum, by frozen waves, found no imaginary mode at its own wavevectors."]}, "run_times": {"this_property": ["Drawing of randomly displaced supercells: 1 s on 4 vCPUs (AMD EPYC).", "Our DFT code, r²SCAN+rVV10 single point, 82 runs: from 9 s (32 atoms, 2 k-points) to 22 s (32 atoms, 4 k-points) on 4 vCPUs (AMD EPYC), summing to 22 min.", "Our DFT code, r²SCAN+rVV10 single point, 30 runs: from 7 s (40 atoms, 4 k-points) to 16 s (40 atoms, 2×2×2 k-mesh) on 16 vCPUs, summing to 4.8 min.", "Our DFT code, r²SCAN DFPT permittivity and Born charges with their ground state (8 atoms, 45 k-points, further k-points of its own for the field's response): 24 s on 4 vCPUs (Intel Xeon Platinum 8488C).", "phono3py and FourPhonon, phonon Boltzmann transport with three-phonon scattering and randomly sampled four-phonon processes, after a fit of force constants to given forces (8 atoms, 1,377 three-phonon q-points): 6.9 min on 16 vCPUs (AMD EPYC).", "Together these used 4.6 vCPU-hours."]}}